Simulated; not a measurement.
{"material": "amorphous SiO₂/largely crystalline HfO₂ with an oxide layer of 50% Mg and 50% Nb", "family": "dipole layers between amorphous silica and largely crystalline hafnia", "design": {"dopant": "Nb", "codopant": "Mg", "share": 50}, "added_cations_1e14_per_cm2": {"Mg": 3.63, "Nb": 3.63}, "method": "Learned potentials made this structure. NEP89 quenched the two films, and PET-MAD relaxed them, and then, with every mass set to 25 u, melted the middle of the stack at 5000 K, held it at 3200 K for 4.5 ps, cooled it to 1400 K in 9 ps and then to 100 K, and relaxed it. r²SCAN at 500 eV (PAW, Γ point, dipole correction) then relaxed it for up to 12 steps, towards 0.12 eV/Å. Atoms tagged 0 stayed where the potentials put them, and those tagged 2 moved as one body. The undoped stacks' and crystalline oxides' values were calculated beforehand in the DFT code, with the same PAW files. A threshold shift is the vacuum step of a blank, which is the same stack with a layer of HfO₂, less this stack's.", "check_against_measurements": "This method missed its check: for six elements, differences between mean shifts were 0.32 V off, where 0.25 was allowed and predicting no change gives 0.44. That supports a large change's direction, and not its size. The other quantities are unchecked. No measured shift was compared for Nb.", "limits": "There is no silicon channel, gate metal or fixed charge, and the layer was put at the interface by hand. The potentials have no explicit long-range electrostatics. PET-MAD's energies favour large dipoles more than r²SCAN's do, so it probably exaggerates differences between layers. The slab's free faces can set its gap. The melt's height is fixed by an assumed volume for each oxide, which the added thickness mostly repeats.", "note": "This is one small glass. Its step scatters from glass to glass by 0.6 to 1.2 V, depending on the layer, so only the mean of many is a prediction. A state's shares are as the DFT code divides it among the atoms, and another division would give other shares.", "zero_of_the_shifts": "The blank only adds HfO₂ to HfO₂, which should shift nothing, yet its vacuum step lies 0.26 ± 0.05 V from that of the stack with no layer, for an unknown cause. So the zero of these shifts is unsure by about that much, and those from the blank were mostly more negative than the measured ones. This layer's mean shift is negative from the blank and positive from the stack with no layer, so the calculation doesn't show which way it moves a threshold.", "threshold_shift_of_all_cells_V": {"mean": -0.062, "standard_error": 0.082, "cells": 128, "mean_from_the_stack_with_no_layer": 0.203}, "r2SCAN": {"vacuum_step_hafnia_less_silica_eV": -0.058, "slab_gap_eV": 3.152, "highest_filled_state_shares": {"O": 0.95, "Si": 0.0, "Hf": 0.05, "Nb": 0.0, "Mg": 0.0}, "lowest_empty_state_shares": {"O": 0.33, "Si": 0.01, "Hf": 0.02, "Nb": 0.64, "Mg": 0.01}, "threshold_shift_V": -1.565, "largest_force_left_eV_per_angstrom": 0.107, "dopants": {"Mg": {"effective_coordination_number": 4.18, "oxygen_bond_angstrom": 1.993, "share_of_its_oxygens_on_Si": 0.72, "share_of_its_oxygens_on_Hf": 0.5}, "Nb": {"effective_coordination_number": 4.63, "oxygen_bond_angstrom": 1.905, "share_of_its_oxygens_on_Si": 0.32, "share_of_its_oxygens_on_Hf": 0.53}}, "Si_O_Si_bridges": 38, "oxygens_on_one_Si": 20, "O_O_bonds": 0}, "structure_from_the_learned_potentials": {"cell_angstrom": [10.5, 10.5, 29.0], "elements": "O Si O Si O O O Si Si Si Si O O O O O O O Si O O O O O O O O Si Si O O O Si Si Si Si O O O O O Si O Si Si O O Si O O O Si Si Si O O Si O O O O O O O O O O Si Si O O Si O O O O Hf O Hf O Hf O O O O O O O Hf O O O O Hf O Hf Hf Hf Hf Hf O O O O O O O O Hf Hf O O O O O O O O Hf Hf O O Hf O Hf O O Hf O Hf O Hf O O Hf O Hf O Hf Hf O Hf O O O Nb O O O Nb O O Mg O O O O Mg O Mg Mg Nb Nb O O O", "tags": "1110001101110111100011001101110100101100111100011110000000010000010000011221121111111212211212212211222212111121112221121222222221121121221211221111111111111111111111", "positions_angstrom": [[8.382, 4.858, 14.53], [3.489, 2.441, 16.677], [7.181, 2.267, 10.456], [8.991, 2.382, 6.447], [5.299, 9.043, 7.346], [9.316, 6.219, 5.361], [0.008, 3.789, 11.616], [6.895, 2.642, 12.036], [4.609, 7.704, 7.929], [1.808, 7.03, 12.389], [6.188, 2.801, 16.904], [3.099, 1.359, 10.963], [9.418, 9.768, 7.708], [8.178, 2.562, 13.102], [6.947, 5.507, 9.682], [2.282, 8.5, 11.807], [4.299, 5.069, 9.755], [3.86, 3.095, 8.234], [1.38, 1.75, 6.806], [6.755, 5.609, 5.353], [3.66, 2.654, 18.284], [4.833, 7.526, 9.53], [10.026, 8.776, 5.36], [5.055, 3.831, 6.094], [3.457, 0.871, 16.411], [9.121, 0.824, 9.699], [8.08, 2.36, 7.801], [5.52, 6.066, 10.094], [7.944, 8.76, 15.193], [10.271, 0.29, 11.998], [10.437, 7.407, 7.558], [6.023, 1.363, 17.799], [5.292, 5.45, 6.027], [2.692, 6.386, 6.378], [2.604, 0.852, 9.528], [8.342, 5.941, 8.987], [5.539, 6.487, 11.635], [9.696, 5.424, 9.705], [0.071, 2.704, 6.719], [8.96, 0.892, 5.742], [1.794, 4.244, 9.665], [0.51, 4.839, 10.562], [7.481, 9.527, 13.797], [10.213, 10.398, 10.434], [9.948, 10.167, 6.21], [8.339, 5.241, 7.546], [8.464, 3.611, 5.528], [7.72, 1.435, 9.124], [9.876, 2.734, 14.943], [1.346, 10.427, 10.106], [3.78, 0.246, 13.443], [4.161, 2.634, 6.712], [5.199, 0.071, 7.861], [8.218, 5.172, 5.927], [0.951, 0.298, 6.208], [2.693, 2.35, 6.04], [10.4, 7.28, 5.928], [2.547, 5.174, 7.471], [3.906, 0.121, 8.839], [9.993, 8.831, 10.056], [8.208, 7.57, 8.827], [5.4, 6.366, 7.394], [3.919, 6.022, 5.344], [6.625, 0.3, 8.568], [1.715, 1.569, 8.369], [3.119, 7.772, 15.655], [4.995, 1.237, 6.735], [9.597, 8.398, 8.558], [3.162, 4.442, 8.799], [3.12, 7.67, 7.272], [1.366, 6.71, 5.526], [8.351, 3.291, 14.632], [2.658, 7.858, 18.862], [1.891, 9.763, 23.652], [1.892, 6.266, 23.656], [8.27, 6.033, 19.486], [1.246, 6.085, 18.242], [1.889, 2.763, 23.653], [3.26, 9.839, 15.271], [0.267, 6.154, 19.978], [4.909, 7.915, 19.188], [2.134, 3.138, 16.178], [10.434, 4.402, 17.872], [1.545, 9.554, 14.212], [0.769, 6.207, 16.196], [4.296, 4.516, 21.643], [7.969, 9.904, 16.327], [9.546, 4.521, 21.642], [3.042, 8.014, 23.228], [5.461, 9.891, 19.833], [0.309, 9.8, 19.996], [9.549, 8.013, 21.643], [0.838, 6.971, 13.672], [3.038, 1.014, 23.225], [6.817, 1.016, 21.839], [1.807, 0.011, 12.42], [0.456, 9.764, 22.123], [5.707, 6.265, 22.127], [0.318, 2.812, 16.728], [9.602, 1.194, 19.514], [9.542, 1.02, 21.64], [1.571, 4.516, 21.838], [9.582, 9.768, 23.591], [9.58, 2.768, 23.593], [4.851, 2.937, 15.942], [9.584, 6.265, 23.598], [6.135, 4.077, 17.857], [1.669, 1.75, 13.235], [8.965, 7.853, 19.515], [9.292, 4.352, 19.594], [6.821, 4.517, 21.837], [8.386, 10.042, 19.253], [8.355, 2.662, 19.082], [10.473, 7.966, 18.089], [4.292, 1.015, 21.643], [7.143, 6.265, 23.656], [4.333, 9.766, 23.6], [2.792, 0.136, 19.181], [4.68, 4.541, 19.185], [8.288, 1.016, 23.224], [5.425, 6.208, 20.054], [4.333, 6.263, 23.596], [8.292, 8.014, 23.227], [1.576, 8.015, 21.837], [3.038, 4.513, 23.227], [7.14, 2.767, 23.654], [6.823, 8.014, 21.839], [5.703, 2.766, 22.126], [7.142, 9.764, 23.653], [4.504, 1.178, 19.47], [6.977, 8.071, 18.753], [5.704, 9.764, 22.128], [5.025, 8.999, 17.315], [3.648, 3.917, 13.193], [0.453, 2.766, 22.124], [2.834, 5.101, 18.73], [8.29, 4.516, 23.226], [1.567, 1.015, 21.836], [6.875, 9.942, 17.952], [0.455, 6.266, 22.127], [5.394, 2.825, 20.105], [0.859, 8.06, 15.538], [4.298, 8.021, 21.646], [4.33, 2.765, 23.595], [0.233, 2.808, 20.097], [1.58, 9.386, 18.627], [0.127, 1.19, 17.767], [1.603, 9.545, 16.736], [6.903, 7.606, 15.678], [5.011, 7.343, 16.02], [5.053, 9.05, 14.631], [6.212, 4.073, 12.28], [10.375, 2.351, 12.842], [7.413, 2.681, 15.823], [5.124, 5.808, 14.806], [9.383, 8.017, 15.042], [5.841, 1.54, 12.641], [9.831, 6.019, 14.608], [4.818, 6.464, 17.613], [3.58, 2.118, 12.711], [4.158, 7.964, 11.46], [5.762, 10.148, 13.19], [4.816, 5.227, 13.087], [5.489, 9.328, 11.664], [3.333, 6.508, 12.702], [1.146, 6.212, 11.181]]}, "structure_after_r2SCAN": {"cell_angstrom": [10.5, 10.5, 29.0], "elements": "O Si O Si O O O Si Si Si Si O O O O O O O Si O O O O O O O O Si Si O O O Si Si Si Si O O O O O Si O Si Si O O Si O O O Si Si Si O O Si O O O O O O O O O O Si Si O O Si O O O O Hf O Hf O Hf O O O O O O O Hf O O O O Hf O Hf Hf Hf Hf Hf O O O O O O O O Hf Hf O O O O O O O O Hf Hf O O Hf O Hf O O Hf O Hf O Hf O O Hf O Hf O Hf Hf O Hf O O O Nb O O O Nb O O Mg O O O O Mg O Mg Mg Nb Nb O O O", "tags": "1110001101110111100011001101110100101100111100011110000000010000010000011221121111111212211212212211222212111121112221121222222221121121221211221111111111111111111111", "positions_angstrom": [[8.411, 4.984, 14.397], [3.565, 2.633, 16.546], [7.185, 2.303, 10.419], [8.991, 2.382, 6.447], [5.299, 9.043, 7.346], [9.316, 6.219, 5.361], [-0.003, 3.753, 11.548], [6.894, 2.7, 11.997], [4.609, 7.704, 7.929], [1.796, 7.063, 12.361], [6.256, 2.991, 16.811], [3.108, 1.417, 10.92], [9.418, 9.768, 7.708], [8.186, 2.65, 13.042], [6.941, 5.517, 9.674], [2.281, 8.517, 11.749], [4.298, 5.072, 9.756], [3.86, 3.095, 8.234], [1.38, 1.75, 6.806], [6.755, 5.609, 5.353], [3.75, 2.84, 18.151], [4.82, 7.52, 9.522], [10.026, 8.776, 5.36], [5.055, 3.831, 6.094], [3.542, 1.075, 16.207], [9.106, 0.808, 9.697], [8.08, 2.36, 7.801], [5.518, 6.072, 10.107], [7.974, 8.9, 15.083], [10.267, 0.293, 11.993], [10.437, 7.407, 7.558], [6.09, 1.553, 17.693], [5.292, 5.45, 6.027], [2.692, 6.386, 6.378], [2.606, 0.86, 9.521], [8.342, 5.941, 8.987], [5.542, 6.524, 11.636], [9.698, 5.44, 9.694], [0.071, 2.704, 6.719], [8.96, 0.892, 5.742], [1.793, 4.253, 9.651], [0.508, 4.84, 10.544], [7.516, 9.582, 13.647], [10.214, 10.4, 10.437], [9.948, 10.167, 6.21], [8.339, 5.241, 7.546], [8.464, 3.611, 5.528], [7.717, 1.437, 9.121], [9.927, 2.876, 14.865], [1.342, 10.446, 10.093], [3.804, 0.271, 13.329], [4.161, 2.634, 6.712], [5.199, 0.071, 7.861], [8.218, 5.172, 5.927], [0.951, 0.298, 6.208], [2.693, 2.35, 6.04], [10.4, 7.28, 5.928], [2.547, 5.174, 7.471], [3.906, 0.121, 8.839], [10.011, 8.832, 10.047], [8.208, 7.57, 8.827], [5.4, 6.366, 7.394], [3.919, 6.022, 5.344], [6.625, 0.3, 8.568], [1.715, 1.569, 8.369], [3.179, 7.875, 15.601], [4.995, 1.237, 6.735], [9.597, 8.398, 8.558], [3.162, 4.442, 8.799], [3.12, 7.67, 7.272], [1.366, 6.71, 5.526], [8.4, 3.42, 14.544], [2.735, 8.056, 18.768], [1.981, 9.995, 23.534], [1.982, 6.497, 23.538], [8.378, 6.254, 19.286], [1.344, 6.267, 18.157], [1.98, 2.995, 23.534], [3.339, 9.946, 15.209], [0.342, 6.416, 19.863], [4.982, 8.125, 19.1], [2.204, 3.345, 16.074], [10.53, 4.589, 17.789], [1.608, 9.62, 14.16], [0.817, 6.344, 16.13], [4.386, 4.748, 21.525], [7.98, 10.096, 16.161], [9.636, 4.753, 21.523], [3.132, 8.246, 23.11], [5.547, 10.113, 19.709], [0.394, 10.006, 19.878], [9.64, 8.245, 21.525], [0.843, 7.078, 13.642], [3.128, 1.246, 23.107], [6.907, 1.248, 21.721], [1.826, 0.048, 12.391], [0.546, 9.995, 22.005], [5.797, 6.497, 22.009], [0.402, 3.006, 16.645], [9.709, 1.403, 19.401], [9.633, 1.252, 21.522], [1.661, 4.748, 21.72], [9.672, 9.999, 23.473], [9.67, 3.0, 23.474], [4.935, 3.138, 15.832], [9.674, 6.497, 23.48], [6.226, 4.278, 17.744], [1.684, 1.789, 13.189], [9.068, 8.064, 19.38], [9.359, 4.554, 19.478], [6.911, 4.748, 21.719], [8.49, 10.262, 19.063], [8.465, 2.856, 18.933], [10.569, 8.191, 17.912], [4.382, 1.247, 21.524], [7.233, 6.497, 23.537], [4.423, 9.998, 23.482], [2.888, 0.346, 19.058], [4.772, 4.763, 19.073], [8.378, 1.248, 23.106], [5.515, 6.426, 19.951], [4.423, 6.495, 23.478], [8.382, 8.246, 23.109], [1.666, 8.246, 21.718], [3.129, 4.745, 23.108], [7.23, 2.999, 23.536], [6.913, 8.246, 21.72], [5.793, 2.998, 22.008], [7.232, 9.996, 23.535], [4.6, 1.403, 19.367], [7.05, 8.29, 18.655], [5.794, 9.996, 22.009], [5.08, 9.169, 17.179], [3.656, 3.938, 13.239], [0.543, 2.998, 22.005], [2.898, 5.269, 18.667], [8.38, 4.748, 23.108], [1.657, 1.246, 21.718], [6.937, 10.134, 17.828], [0.545, 6.498, 22.009], [5.494, 3.052, 19.984], [0.877, 8.213, 15.53], [4.388, 8.253, 21.527], [4.42, 2.997, 23.477], [0.319, 3.029, 19.977], [1.677, 9.597, 18.524], [0.281, 1.381, 17.676], [1.719, 9.731, 16.634], [6.95, 7.752, 15.598], [5.063, 7.454, 15.957], [5.088, 9.091, 14.492], [6.172, 4.115, 12.196], [10.387, 2.37, 12.828], [7.483, 2.826, 15.746], [5.174, 5.903, 14.768], [9.417, 8.171, 14.972], [5.855, 1.591, 12.597], [9.842, 6.165, 14.595], [4.88, 6.616, 17.572], [3.597, 2.158, 12.674], [4.164, 7.994, 11.464], [5.79, 10.181, 13.067], [4.797, 5.262, 13.087], [5.514, 9.363, 11.538], [3.317, 6.514, 12.67], [1.133, 6.204, 11.18]]}, "run_times": ["melt and quench of 2 cells with the learned potential PET-MAD, 64 runs (166 atoms): 3,460 to 5,289 s each on 4 vCPUs (AMD EPYC).", "r²SCAN relaxation, 128 runs (166 atoms): 103 to 1,461 s each on 16 vCPUs (AMD EPYC, Intel Xeon).", "HSE06 single point, 4 runs (166 atoms): 423 to 511 s each on 16 vCPUs (AMD EPYC)."]}